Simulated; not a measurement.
{"formula": "Na4CdTl3", "space_group": "P-4m2", "property": "optical response and colour of a metal", "method": {"name": "r²SCAN", "program": "dft", "known_error": "In our tests on 21 metals, its reflectance near 633 nm missed the measured one by 4 percentage points in the median, but by 19 to 28 in copper, TiN and AuAl₂, and in an earlier test by 38 in VN."}, "notes": ["The spectrum is that of independent particles, without local fields or spin–orbit coupling. The free electrons' damping isn't calculated, but taken as 0.1 eV. The transitions between bands are smeared by 0.1 eV, and their lifetimes, which would smooth peaks and dips, are left out.", "A reflectance is a flat surface's at normal incidence, and the colour is that of its mirror reflection in daylight. They and ε are means over polarisations. The film is free-standing and has that mean ε, and the sunlight is AM1.5G. The sphere is far smaller than the wavelength, and a value for a range is a mean over photon energy. The dip is the lowest clear local minimum from 390 to 750 nm, and its place is only rough.", "The lowest plasmon is taken as the first energy at which ε₁ rises through zero with an ε₂ under 2, or under 5 if that zero is sharp. The strongest peak of energy loss can lie far higher. Over 8 eV ε₁ often grazes zero, so the plasmon can be many eV wide, and another zero could have counted. Its energy hasn't been tested against measurement."], "values": {"unscreened_plasma_energy_of_free_electrons_eV": 3.57, "least_unscreened_plasma_energy_over_polarisations_eV": 3.41, "polarisation_of_plasmon_and_onset": "none, as they are those of the mean ε", "lowest_plasmon_eV": 9.05, "interband_onset_eV": null, "reflectance_percent": {"450 nm": 66, "550 nm": 68, "633 nm": 67, "650 nm": 67}, "permittivity_at_633_nm": {"ε1": -11, "ε2": 29}, "dip_in_reflectance": {"wavelength_nm": 440, "reflectance_percent": 66}, "interband_ε2": {"0.5 eV": 63, "0.75 eV": 25, "1 eV": 16, "1.25 eV": 21, "1.5 eV": 33, "2 eV": 27, "3 eV": 10, "5 eV": 2.0}, "plasmonic_quality_−ε1/ε2_at_633_nm": 0.37, "colour_CIELAB": {"L*": 86, "a*": -3, "b*": 1, "C*": 3}, "sunlight_absorbed_by_an_opaque_piece_percent": 37, "daylight_through_a_10_nm_film_percent": 17, "width_of_hyperbolic_range_eV": 0.0, "absorption_of_a_small_sphere_in_water_um2_per_um3": {"400 to 700 nm": 14, "700 to 1350 nm": 4.4}, "mean_interband_ε2_from_800_to_2500_nm": 27}, "structure": {"cell": {"a": 5.213, "c": 7.506}, "sites": [["Na", "1a", 0, 0, 0], ["Na", "1c", 0.5, 0.5, 0.5], ["Na", "2g", 0, 0.5, 0.2496], ["Cd", "1b", 0.5, 0.5, 0], ["Tl", "1d", 0, 0, 0.5], ["Tl", "2g", 0, 0.5, 0.7563]], "relaxed_in": "r²SCAN", "starting_structure": "a calculated one from the Open Quantum Materials Database"}, "ground_state": {"method": "r²SCAN", "program": "dft", "energy_above_hull_meV_per_atom": 0, "magnetic_order": "none"}, "notes_on_the_results": {"notes": ["The free electrons' plasma energy is 3.57 eV (3.7 across c and 3.4 along c). The mean ε₁ first rises through zero at 0.99 eV, but with an ε₂ of 18 that is too damped to count as a plasmon. The lowest zero that is sharp, or has little loss, is the plasmon at 9.05 eV.", "Up to 8 eV, the mean ε₂ of the transitions between bands has a local peak of 42 at 1.7 eV. It is already over 1 at 0.3 eV, the lowest energy that is looked at, so no onset is given. A clear window, in which it stays under 1 just above the plasmon, is looked for only where the plasmon lies under 5 eV.", "At 633 nm, depending on the polarisation, it reflects 65% across c and 69% along c, a contrast of 4 points.", "The absorption of a small sphere of it in water has no strong, clear peak between 0.5 and 5 eV, but rises to 266 μm² per μm³ by 5 eV. The sphere's plasmon needs ε₁ near −3.5 and a small ε₂."]}, "run_times": {"this_property": ["r²SCAN single point with independent-particle optics (8 atoms, 294 k-points, 147-point k-mesh for the optics, 105 bands, k·p interpolation between the k-points): 62 s on 4 vCPUs (Intel Xeon)."]}}